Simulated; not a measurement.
{"material": "amorphous SiO₂/largely crystalline HfO₂ with an oxide layer of 75% Mg and 25% Sc", "family": "dipole layers between amorphous silica and largely crystalline hafnia", "design": {"dopant": "Mg", "codopant": "Sc", "share": 25}, "added_cations_1e14_per_cm2": {"Mg": 5.44, "Sc": 1.81}, "method": "Learned potentials made this structure. NEP89 quenched the two films, and PET-MAD relaxed them, and then, with every mass set to 25 u, melted the middle of the stack at 5000 K, held it at 3200 K for 4.5 ps, cooled it to 1400 K in 9 ps and then to 100 K, and relaxed it. r²SCAN at 500 eV (PAW, Γ point, dipole correction) then relaxed it for up to 12 steps, towards 0.12 eV/Å. Atoms tagged 0 stayed where the potentials put them, and those tagged 2 moved as one body. The undoped stacks' and crystalline oxides' values were calculated beforehand in the DFT code, with the same PAW files. A threshold shift is the vacuum step of a blank, which is the same stack with a layer of HfO₂, less this stack's.", "check_against_measurements": "This method missed its check: for six elements, differences between mean shifts were 0.32 V off, where 0.25 was allowed and predicting no change gives 0.44. That supports a large change's direction, and not its size. The other quantities are unchecked. Measured with Sc alone, in other stacks: −0.05 V for a whole film of its oxide, with fixed charge taken out (Adachi et al., ECS Transactions 11(4), 157, 2007).", "limits": "There is no silicon channel, gate metal or fixed charge, and the layer was put at the interface by hand. The potentials have no explicit long-range electrostatics. PET-MAD's energies favour large dipoles more than r²SCAN's do, so it probably exaggerates differences between layers. The slab's free faces can set its gap. The melt's height is fixed by an assumed volume for each oxide, which the added thickness mostly repeats.", "note": "This is one small glass. Its step scatters from glass to glass by 0.6 to 1.2 V, depending on the layer, so only the mean of many is a prediction. A state's shares are as the DFT code divides it among the atoms, and another division would give other shares.", "zero_of_the_shifts": "The blank only adds HfO₂ to HfO₂, which should shift nothing, yet its vacuum step lies 0.26 ± 0.05 V from that of the stack with no layer, for an unknown cause. So the zero of these shifts is unsure by about that much, and those from the blank were mostly more negative than the measured ones.", "threshold_shift_of_all_cells_V": {"mean": -0.385, "standard_error": 0.079, "cells": 128, "mean_from_the_stack_with_no_layer": -0.121}, "r2SCAN": {"vacuum_step_hafnia_less_silica_eV": -2.213, "slab_gap_eV": 3.332, "highest_filled_state_shares": {"Si": 0.04, "O": 0.94, "Hf": 0.0, "Mg": 0.02, "Sc": 0.0}, "lowest_empty_state_shares": {"Si": 0.0, "O": 0.39, "Hf": 0.6, "Mg": 0.0, "Sc": 0.0}, "threshold_shift_V": 1.592, "largest_force_left_eV_per_angstrom": 0.054, "dopants": {"Mg": {"effective_coordination_number": 4.4, "oxygen_bond_angstrom": 2.049, "share_of_its_oxygens_on_Si": 0.64, "share_of_its_oxygens_on_Hf": 0.5}, "Sc": {"effective_coordination_number": 5.97, "oxygen_bond_angstrom": 2.132, "share_of_its_oxygens_on_Si": 0.79, "share_of_its_oxygens_on_Hf": 0.5}}, "Si_O_Si_bridges": 40, "oxygens_on_one_Si": 17, "O_O_bonds": 0}, "structure_from_the_learned_potentials": {"cell_angstrom": [10.5, 10.5, 28.0], "elements": "Si O O Si Si O O O O Si O O O Si O Si O Si O O O O Si O Si Si Si Si O O Si O O O Si Si Si Si O O O O Si O O O Si O O O O O O O O Si O O O O O O O O O Si O Si O Si O Si O O O Hf O O Hf O Hf Hf Hf O O Hf Hf O Hf O O O Hf O Hf O O O O O Hf Hf O O Hf O Hf O O O O O O Hf Hf O O Hf O O O O O Hf O Hf O O O Hf O Hf O O O Hf Hf O O Hf O O O O Mg Mg O O O O Sc Mg O Mg O Mg Mg O O Sc O", "tags": "01111010111010101101110001110011001101001000010100111111110111100010000121221121212121122221121111212221221111211112212212112222221221121211212111111111111111111", "positions_angstrom": [[6.169, 8.598, 8.452], [0.542, 0.104, 11.61], [9.846, 3.11, 9.789], [9.696, 10.124, 10.977], [0.128, 1.399, 15.481], [3.147, 6.063, 6.692], [3.537, 5.97, 10.716], [7.966, 6.501, 5.949], [5.327, 8.331, 9.838], [7.287, 9.849, 13.133], [1.269, 1.172, 14.39], [3.481, 0.656, 8.112], [6.436, 5.154, 11.051], [1.668, 5.991, 7.383], [5.964, 9.698, 12.13], [1.436, 3.488, 6.083], [1.425, 5.981, 13.903], [0.897, 7.301, 13.112], [7.749, 8.847, 8.643], [4.707, 2.73, 14.49], [4.988, 1.253, 10.127], [5.317, 7.057, 12.087], [9.06, 3.06, 6.429], [9.16, 4.525, 7.073], [2.323, 1.757, 8.3], [10.327, 3.977, 11.075], [7.773, 5.851, 11.607], [1.956, 6.182, 10.432], [2.502, 4.258, 5.07], [5.231, 5.897, 5.292], [8.776, 7.84, 9.412], [1.092, 4.837, 10.552], [0.892, 1.212, 8.821], [1.892, 6.64, 8.862], [5.062, 8.51, 11.419], [3.857, 4.128, 14.344], [6.396, 6.218, 6.436], [3.285, 9.078, 13.589], [6.425, 4.864, 7.374], [9.197, 1.808, 7.462], [4.07, 7.935, 14.472], [5.918, 7.503, 7.292], [6.14, 3.351, 6.796], [2.119, 2.193, 6.747], [5.834, 2.175, 7.866], [2.846, 2.729, 9.48], [3.899, 4.96, 5.72], [1.751, 8.55, 13.836], [10.445, 3.09, 5.489], [4.702, 3.563, 6.047], [3.69, 0.028, 14.206], [3.326, 1.737, 12.049], [1.293, 7.201, 11.535], [0.303, 3.222, 12.426], [8.01, 7.141, 10.662], [3.892, 2.364, 10.678], [4.623, 3.715, 10.993], [9.053, 0.665, 9.869], [7.493, 2.953, 5.914], [7.52, 6.108, 13.215], [9.091, 4.932, 11.511], [9.91, 8.744, 10.09], [2.357, 3.584, 14.634], [9.209, 6.753, 8.28], [0.376, 6.528, 6.462], [5.028, 0.92, 8.531], [7.216, 8.602, 14.187], [9.854, 1.72, 8.945], [5.696, 10.062, 8.031], [9.309, 6.097, 6.832], [1.32, 4.409, 7.443], [4.839, 5.275, 11.437], [7.512, 10.112, 21.112], [9.232, 8.707, 19.241], [2.258, 2.377, 22.878], [5.763, 3.748, 21.402], [7.286, 0.418, 17.184], [3.843, 0.852, 17.059], [4.014, 6.332, 22.505], [2.246, 8.784, 19.306], [2.262, 3.747, 21.405], [5.754, 4.67, 17.016], [9.262, 8.998, 21.405], [0.546, 9.074, 17.349], [5.765, 5.186, 22.928], [7.373, 1.985, 18.745], [0.667, 7.414, 18.689], [7.511, 7.586, 20.921], [0.514, 6.333, 22.505], [0.509, 7.585, 20.92], [9.262, 7.628, 22.878], [5.778, 3.435, 19.127], [2.276, 10.116, 17.712], [5.764, 10.437, 22.928], [2.482, 4.888, 17.789], [4.125, 5.323, 15.462], [9.593, 6.193, 18.539], [1.708, 6.607, 16.977], [2.259, 7.627, 22.88], [4.461, 5.016, 13.09], [2.261, 8.997, 21.406], [7.514, 6.333, 22.504], [4.007, 7.585, 20.922], [1.095, 1.321, 16.86], [0.512, 1.084, 22.503], [0.512, 10.111, 21.114], [0.514, 2.298, 18.793], [7.266, 5.502, 18.11], [2.207, 0.99, 19.13], [0.605, 3.954, 17.531], [0.508, 2.335, 20.918], [7.402, 3.155, 16.949], [9.76, 2.764, 15.367], [9.109, 4.569, 17.34], [8.416, 7.013, 14.819], [9.262, 10.436, 22.928], [4.006, 2.335, 20.919], [7.726, 7.314, 18.763], [0.514, 4.862, 21.115], [2.263, 10.436, 22.929], [2.334, 3.487, 19.308], [5.76, 2.378, 22.874], [2.244, 6.207, 19.323], [3.937, 7.534, 18.861], [2.265, 5.185, 22.93], [4.013, 1.084, 22.503], [9.259, 2.378, 22.874], [4.012, 4.861, 21.115], [5.76, 7.628, 22.876], [9.262, 3.749, 21.402], [9.165, 3.412, 19.191], [7.513, 1.084, 22.501], [4.012, 10.111, 21.115], [8.15, 8.093, 16.899], [5.884, 8.359, 19.064], [5.762, 8.999, 21.404], [4.055, 2.132, 18.803], [7.508, 2.337, 20.918], [3.926, 3.442, 17.212], [9.098, 9.855, 17.4], [9.263, 5.187, 22.928], [9.383, 0.993, 18.615], [7.513, 4.864, 21.112], [5.651, 0.899, 19.072], [2.574, 6.852, 15.254], [0.417, 4.228, 14.242], [3.598, 8.995, 11.981], [9.869, 7.54, 13.57], [6.638, 5.931, 15.635], [4.466, 5.854, 18.017], [5.513, 6.613, 14.097], [5.014, 1.111, 13.127], [8.564, 9.9, 12.164], [5.509, 10.041, 17.621], [9.471, 0.26, 15.613], [7.821, 1.572, 15.486], [1.373, 1.538, 12.446], [3.868, 8.853, 17.362], [6.917, 0.772, 13.881], [3.07, 1.689, 15.33], [9.477, 5.479, 15.617]]}, "structure_after_r2SCAN": {"cell_angstrom": [10.5, 10.5, 28.0], "elements": "Si O O Si Si O O O O Si O O O Si O Si O Si O O O O Si O Si Si Si Si O O Si O O O Si Si Si Si O O O O Si O O O Si O O O O O O O O Si O O O O O O O O O Si O Si O Si O Si O O O Hf O O Hf O Hf Hf Hf O O Hf Hf O Hf O O O Hf O Hf O O O O O Hf Hf O O Hf O Hf O O O O O O Hf Hf O O Hf O O O O O Hf O Hf O O O Hf O Hf O O O Hf Hf O O Hf O O O O Mg Mg O O O O Sc Mg O Mg O Mg Mg O O Sc O", "tags": "01111010111010101101110001110011001101001000010100111111110111100010000121221121212121122221121111212221221111211112212212112222221221121211212111111111111111111", "positions_angstrom": [[6.169, 8.598, 8.452], [0.666, 0.065, 11.537], [9.922, 3.133, 9.734], [9.82, 10.081, 10.911], [0.55, 1.172, 15.317], [3.147, 6.063, 6.692], [3.686, 5.994, 10.648], [7.966, 6.501, 5.949], [5.336, 8.258, 9.788], [7.466, 9.642, 13.06], [1.644, 1.109, 14.178], [3.481, 0.656, 8.112], [6.612, 5.131, 10.874], [1.668, 5.991, 7.383], [6.134, 9.59, 12.049], [1.436, 3.488, 6.083], [1.676, 5.896, 13.702], [1.108, 7.258, 13.025], [7.749, 8.847, 8.643], [5.023, 2.63, 14.278], [5.043, 1.227, 10.128], [5.512, 6.976, 11.999], [9.06, 3.06, 6.429], [9.16, 4.525, 7.073], [2.323, 1.757, 8.3], [10.479, 3.966, 11.005], [7.931, 5.825, 11.479], [2.097, 6.165, 10.395], [2.502, 4.258, 5.07], [5.231, 5.897, 5.292], [8.824, 7.875, 9.371], [1.304, 4.78, 10.57], [0.892, 1.212, 8.821], [1.892, 6.64, 8.862], [5.192, 8.423, 11.362], [4.144, 4.008, 14.188], [6.396, 6.218, 6.436], [3.494, 8.984, 13.502], [6.425, 4.864, 7.374], [9.197, 1.808, 7.462], [4.3, 7.814, 14.314], [5.918, 7.503, 7.292], [6.14, 3.351, 6.796], [2.119, 2.193, 6.747], [5.834, 2.175, 7.866], [2.87, 2.703, 9.492], [3.899, 4.96, 5.72], [1.963, 8.482, 13.791], [10.445, 3.09, 5.489], [4.702, 3.563, 6.047], [3.997, -0.091, 14.075], [3.488, 1.803, 12.041], [1.433, 7.228, 11.443], [0.407, 3.158, 12.346], [8.122, 7.209, 10.676], [3.987, 2.396, 10.637], [4.76, 3.742, 10.804], [9.087, 0.684, 9.917], [7.493, 2.953, 5.914], [7.703, 5.96, 13.095], [9.294, 4.99, 11.375], [10.022, 8.772, 9.933], [2.653, 3.496, 14.57], [9.209, 6.753, 8.28], [0.376, 6.528, 6.462], [5.028, 0.92, 8.531], [7.363, 8.366, 14.088], [9.854, 1.72, 8.945], [5.696, 10.062, 8.031], [9.309, 6.097, 6.832], [1.32, 4.409, 7.443], [5.018, 5.276, 11.306], [8.056, 9.714, 20.831], [9.761, 8.338, 18.964], [2.802, 1.979, 22.596], [6.306, 3.35, 21.121], [7.806, 0.061, 16.962], [4.338, 0.52, 16.807], [4.558, 5.934, 22.224], [2.778, 8.42, 19.026], [2.806, 3.349, 21.124], [6.241, 4.316, 16.786], [9.805, 8.6, 21.124], [1.064, 8.752, 17.071], [6.308, 4.788, 22.647], [7.874, 1.607, 18.49], [1.172, 7.059, 18.41], [8.054, 7.188, 20.64], [1.058, 5.935, 22.224], [1.053, 7.187, 20.639], [9.806, 7.23, 22.597], [6.292, 3.058, 18.879], [2.804, 9.762, 17.454], [6.307, 10.039, 22.647], [2.996, 4.563, 17.466], [4.402, 5.159, 15.358], [10.101, 5.838, 18.242], [2.094, 6.256, 16.723], [2.803, 7.229, 22.599], [4.698, 4.947, 12.965], [2.805, 8.599, 21.125], [8.057, 5.935, 22.223], [4.55, 7.187, 20.64], [1.594, 1.011, 16.634], [1.056, 0.686, 22.222], [1.056, 9.713, 20.833], [1.051, 1.964, 18.528], [7.796, 5.119, 17.843], [2.733, 0.619, 18.881], [1.127, 3.639, 17.302], [1.052, 1.937, 20.637], [7.83, 2.792, 16.702], [10.148, 2.523, 15.385], [9.61, 4.17, 17.048], [8.691, 6.773, 14.699], [9.806, 10.038, 22.647], [4.549, 1.937, 20.638], [8.256, 6.926, 18.498], [1.057, 4.464, 20.834], [2.806, 10.038, 22.648], [2.88, 3.131, 19.015], [6.303, 1.98, 22.593], [2.761, 5.858, 19.02], [4.476, 7.17, 18.594], [2.808, 4.787, 22.649], [4.556, 0.686, 22.222], [9.803, 1.98, 22.593], [4.556, 4.464, 20.834], [6.303, 7.23, 22.595], [9.806, 3.351, 21.121], [9.684, 3.045, 18.914], [8.056, 0.687, 22.22], [4.555, 9.713, 20.834], [8.606, 7.779, 16.652], [6.416, 7.99, 18.819], [6.305, 8.601, 21.123], [4.564, 1.768, 18.527], [8.051, 1.939, 20.637], [4.424, 3.072, 16.918], [9.624, 9.526, 17.151], [9.807, 4.789, 22.647], [9.912, 0.632, 18.368], [8.057, 4.466, 20.831], [6.158, 0.522, 18.808], [2.882, 6.645, 15.036], [0.734, 4.138, 14.101], [3.739, 8.914, 11.893], [10.091, 7.464, 13.51], [6.943, 5.693, 15.477], [4.997, 5.448, 17.864], [5.798, 6.526, 13.998], [5.283, 0.998, 12.924], [8.746, 9.712, 12.109], [6.019, 9.694, 17.316], [9.942, -0.012, 15.374], [8.234, 1.267, 15.303], [1.544, 1.513, 12.28], [4.394, 8.489, 17.096], [7.153, 0.564, 13.812], [3.447, 1.552, 15.189], [9.812, 5.199, 15.345]]}, "run_times": ["melt and quench of 2 cells with the learned potential PET-MAD, 64 runs (161 atoms): 1,972 to 5,791 s each on 4 vCPUs (AMD EPYC, Intel Xeon).", "r²SCAN relaxation, 128 runs (161 atoms): 85 to 767 s each on 16 vCPUs (AMD EPYC, Intel Xeon).", "HSE06 single point, 4 runs (161 atoms): 411 to 1,130 s each on 16 vCPUs (AMD EPYC, Intel Xeon)."]}